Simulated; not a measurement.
{"formula": "SrMn3(BO3)4", "space_group": "C2", "property": "dielectric response", "method": {"name": "PBEsol+U (U = 3.9 eV on Mn) perturbation theory, at 0 K", "program": "dft", "known_error": "In our tests of PBEsol on magnetic insulators, nearly all with a U, the electronic permittivity was typically 17% above the measured one (17 crystals, whose mean errors ran from 5 to 40%), and the static one typically 15% off, mostly too high, and at worst by about 43% (19, many measured at room temperature)."}, "notes": ["The remaining notes are on the crystal's structure and ground state.", "In our tests on oxides, the gap in r²SCAN with a U missed measured ones by 0.5 eV on average, and was about as often too wide as too narrow.", "r²SCAN+U can choose the wrong magnetic order, or give one to a crystal that really has none.", "With a U, an order of the d orbitals can distort a crystal far more than it really does."], "caution": "The crystal's structure or ground state is in some doubt; see the notes after the results.", "structure": {"cell": {"a": 7.526, "b": 9.411, "c": 6.137, "beta": 112.63}, "sites": [["Sr", "2a", 0, 0, 0], ["Mn", "2a", 0, 0.4336, 0], ["Mn", "4c", 0.2196, 0.7619, 0.5458], ["B", "2b", 0, 0.0449, 0.5], ["B", "2b", 0, 0.4831, 0.5], ["B", "4c", 0.2174, 0.7124, 0.0582], ["O", "2b", 0, 0.6274, 0.5], ["O", "2b", 0, 0.8955, 0.5], ["O", "4c", 0.0615, 0.4093, 0.3455], ["O", "4c", 0.1099, 0.1097, 0.3986], ["O", "4c", 0.1747, 0.7898, 0.216], ["O", "4c", 0.1915, 0.5682, 0.0273], ["O", "4c", 0.198, 0.2792, 0.083]], "relaxed_in": "r²SCAN+U (U = 1.7 eV on Mn)", "starting_structure": "a calculated one from the Alexandria database"}, "values": {"static_permittivity": null, "electronic_permittivity": null, "ionic_permittivity": null, "refractive_index": null, "principal_refractive_indices": null, "birefringence": null, "reflectance_below_the_gap": null, "electronic_polarisability_Å3_per_formula_unit": null, "static_permittivity_tensor": null, "electronic_permittivity_tensor": null, "born_charges_e": null, "infrared_active_frequencies_cm-1": null, "permittivity_that_each_adds": null, "other_optical_frequencies_cm-1": null, "highest_polar_longitudinal_frequency_cm-1": null}, "ground_state": {"method": "r²SCAN+U", "program": "dft", "energy_above_hull_meV_per_atom": 62, "magnetic_order": "ferromagnetic"}, "notes_on_the_results": {"notes": ["No permittivity is given. In r²SCAN+U the gap is under 0.3 eV, so the crystal was relaxed again in PBEsol+U, with a U of 3.9 eV on Mn. These results are for that crystal, and the structure that is given is the one from which it began. The new cell is 0.9% larger. In PBEsol+U the crystal has no gap, so it screens a steady field completely.", "The remaining notes are on the crystal's structure and ground state.", "The crystal's relaxation began in space group R32 with 20 atoms in the primitive cell, and didn't keep that symmetry.", "The gap depends on the magnetic order: on the k-points of the final runs in r²SCAN+U, an order with opposed spins at +6.1 meV per Mn has a gap of about 0.4 eV, where the given order has none."]}, "run_times": {"this_property": ["PBEsol+U single point, 2 runs (40 atoms, 24 k-points, spin-polarised): 39 to 69 s each on 4 vCPUs (Intel Xeon).", "PBEsol+U single point, 2 runs (spin-polarised): 44 s (20 atoms, 512 k-points) and 81 s (40 atoms, 256 k-points) on 16 vCPUs.", "PBEsol+U search for the lowest filling of the orbitals (40 atoms, 9 k-points, spin-polarised, light settings): 2.7 min on 4 vCPUs (Intel Xeon).", "PBEsol+U relaxation (40 atoms, 108 k-points, spin-polarised, 15 steps): 3.6 min on 16 vCPUs (AMD EPYC).", "PBEsol+U single point with band energies, 3 runs (20 atoms, 512 k-points, spin-polarised): from 27 s (bands at 17 k-points) to 2.2 min (bands at 329 k-points) on 16 vCPUs, summing to 3.4 min.", "Together these used 2.7 vCPU-hours."]}}